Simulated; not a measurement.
{"formula": "Pa6C5H", "space_group": "C2/m", "property": "orbital make-up of the electronic states", "method": {"name": "r²SCAN, with Löwdin's projections of the states", "program": "our DFT code", "known_error": "In our tests on 61 crystals, our DFT code and VASP agreed within 0.05 eV on a centre and 1 point on a share nine times in ten, but another choice of orbitals often changes a share by 10 to 60% of itself, and typically moves a centre by 0.1 eV, or by 0.3 for an early metal's d and 0.7 for a metal's p."}, "notes": ["Our DFT code projects the states on free atoms' orbitals, made orthogonal by Löwdin's method, and our own script averages over energy, so counts and shares are approximate.", "A shell's centre is the mean energy of the middle 80% of its filled states, over all its element's atoms, and its marks are the means around their 10% and 90% points. Its count includes its share of the bonds, so a formally empty shell has one too.", "Energies are from the Fermi level, and states are counted down to −12 eV, or −17 for Pa 6d and C 2p. A shell may have gaps between its marks, so its centre is a mean and needn't be a level. Weight in a distant band can pull a mark far out, and the centre too.", "In reality the 5f states of Pa are much changed by spin–orbit coupling and by correlation, which are left out, so their figures are only a rough guide.", "Densities of states are of both spins, and are converged to about 5%, except beside narrow peaks and in dips. Those at the Fermi level are averaged over about 0.1 eV, so beside a steep edge they take in its tail.", "The rest of the states lies in shells that aren't named, such as most elements' outer s, or in no orbital, as between the atoms. Most metals' empty p shells aren't projected on, so their neighbours' counts and shares take in part of that weight.", "The d shell of Pa is wide enough to take in part of the neighbours' states, so its weight in the filled states and at the Fermi level can be too high.", "The remaining notes are on the crystal's structure and ground state.", "Few compounds of Pa have been made, so a missing competing phase is likelier than usual.", "DFT can miss strong correlation in the 5f bands of protactinium, so the real states at the Fermi level may be quite different."], "values": {"filled_shells": {"Pa 6d": {"electrons_per_atom": 2.7, "centre_eV": null, "lower_mark_eV": null, "upper_mark_eV": -0.6}, "Pa 5f": {"electrons_per_atom": 1.5, "centre_eV": -1.48, "lower_mark_eV": -4.7, "upper_mark_eV": -0.2}, "C 2p": {"electrons_per_atom": 2.9, "centre_eV": -2.5, "lower_mark_eV": -4.0, "upper_mark_eV": -1.1}, "H 1s": {"electrons_per_atom": 1.0, "centre_eV": -5.72, "lower_mark_eV": -6.2, "upper_mark_eV": -2.7}}, "states_at_the_fermi_level_per_eV_per_atom": 0.62, "mean_states_per_eV_per_atom_in_ranges_from_the_fermi_level": {"−1.5 to 0 eV": 0.69, "−0.3 to 0 eV": 0.63, "0 to 0.3 eV": 0.59, "0 to 1.5 eV": 1.91}, "shares_at_the_fermi_level_percent": {"Pa 5f": 61, "Pa 6d": 31, "C 2p": 5, "the rest": 3}, "states_at_the_fermi_level_per_eV_per_atom_of_its_element": {"Pa 6d": 0.38, "Pa 5f": 0.75, "C 2p": 0.07, "H 1s": 0.004}}, "structure": {"cell": {"a": 6.167, "b": 10.684, "c": 6.156, "beta": 109.53}, "sites": [["Pa", "4i", 0.2477, 0, 0.7539], ["Pa", "8j", 0.2492, 0.1679, 0.2503], ["C", "2a", 0, 0, 0], ["C", "4g", 0, 0.3267, 0], ["C", "4h", 0, 0.1652, 0.5], ["H", "2d", 0, 0.5, 0.5]], "relaxed_in": "r²SCAN", "starting_structure": "a calculated one from the Alexandria database"}, "ground_state": {"method": "r²SCAN", "program": "our DFT code", "energy_above_hull_meV_per_atom": 0, "magnetic_order": "none"}, "notes_on_the_results": {"notes": ["Part of Pa 6d lies far down, among the s bands, which pull its lower mark down to −9.2 eV, and can pull its centre too, which comes out at −3.07 eV, so neither is given as a value.", "Within 1.5 eV of the Fermi level the density of states, per eV and atom and averaged over about 0.1 eV, is highest (4.49) at +1.05 eV. It stays above half of that from +0.83 to +1.33 eV. Within 1.5 eV of the Fermi level it is lowest (0.57) at −0.85 eV."]}, "run_times": {"this_property": ["Our DFT code, r²SCAN single point with density of states (12 atoms, 294 k-points, 2,028-point k-mesh for the density of states): 67 s on 16 vCPUs (Intel Xeon)."]}}